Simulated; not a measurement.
{"formula": "KScS2", "space_group": "P6_3/mmc", "property": "band gap", "method": {"name": "HSE06, without phonons or spin–orbit coupling, but for the values that name the coupling", "program": "dft", "known_error": "In our tests on 150 semiconductors to which it gave 1 to 4 eV, HSE06 missed the measured gap by 0.3 eV on average, and was up to about 1 eV too narrow in ionic ones."}, "notes": ["HSE06's band edges were sought on its k-mesh, at points where the ground state's bands lie at or near their edges, and where its own levels pointed to a narrower gap. So a place that symmetry doesn't fix is usually taken from those bands, and is only rough.", "Coordinates of k are in the reciprocal axes of the conventional cell."], "values": {"band_gap_eV": 2.85, "gap_type": "indirect", "valence_top_at": "Γ", "conduction_bottom_at": "M", "least_direct_gap_eV": 3.7, "least_direct_gap_at": "near k = (0.24, 0, 0)", "band_gap_with_spin_orbit_eV": 2.82}, "structure": {"cell": {"a": 3.822, "c": 14.545}, "sites": [["K", "2c", "1/3", "2/3", 0.25], ["Sc", "2a", 0, 0, 0], ["S", "4f", "1/3", "2/3", 0.5964]], "relaxed_in": "r²SCAN", "starting_structure": "a calculated one from the Alexandria database"}, "ground_state": {"method": "r²SCAN", "program": "dft", "energy_above_hull_meV_per_atom": 0, "band_gap_eV": 2.16, "magnetic_order": "none"}, "notes_on_the_results": {"notes": ["The gap with spin–orbit coupling is HSE06's, less the 0.03 eV that the coupling takes from the gap in r²SCAN on this structure."]}, "run_times": {"this_property": ["HSE06 single point with band energies (8 atoms, 72 k-points, bands at 1 k-point): 14 s on 16 vCPUs (Intel Xeon).", "r²SCAN+SOC single point with band energies (8 atoms, 72 k-points, with a search for the band edges over many further k-points): 6 s on 16 vCPUs (Intel Xeon).", "Together these used 5.3 vCPU-minutes.", "Of these, the runs added for a study of the band edges with spin–orbit coupling (methods run: r²SCAN+SOC) used 96 vCPU-seconds.", "A calculation may also rest on runs that weren't added for it."]}}